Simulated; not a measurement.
{"formula": "Sr2MgP2", "space_group": "Cmc2_1", "property": "Seebeck coefficient against doping and temperature", "of": {"carriers": "holes"}, "method": {"name": "Boltzmann equation at a constant relaxation time, on HSE06's bands with spin–orbit coupling, as our own script fitted them to its levels and r²SCAN's", "program": "The DFT code and BoltzTraP2 26.3.1", "known_error": "In our only tests with gaps over 1 eV in r²SCAN, on three oxides and TiCoSb, whose gaps reach 2.2 eV, it fell short of all 14 measured coefficients, typically by a third. Our checks add no k-points between the lines that a note describes, so a value can occasionally be off by several times what they show, above all where many bands cross near an edge, as in a supercell."}, "notes": ["Each mass is that of one parabolic band with as many holes and the same conductivity or Seebeck coefficient.", "The values without an axis are for grains of all orientations side by side.", "While one sign of carrier conducts, the coefficient depends on how the relaxation time changes with energy, and not on its length. The second set of values has scattering in proportion to the density of states, which in doped crystals missed measurements by more, nearly always falling short, and sometimes had the wrong sign.", "Doping only moves the Fermi level in the static crystal's bands, which is crude at 10²¹ per cm³. Phonon drag and polarons are left out, and whether the crystal can be so doped or so heated isn't calculated.", "The remaining notes are on the crystal's structure and ground state.", "The gap in r²SCAN+rVV10 is typically 20 to 30% too narrow, by our tests."], "structure": {"cell": {"a": 4.321, "b": 16.373, "c": 7.532}, "sites": [["Sr", "4a", 0, 0.0386, 0], ["Sr", "4a", 0, 0.2038, 0.3342], ["Mg", "4a", 0, 0.4052, 0.1474], ["P", "4a", 0, 0.1706, 0.7289], ["P", "4a", 0, 0.4415, 0.7992]], "relaxed_in": "r²SCAN+rVV10", "starting_structure": "a calculated one, made by putting other elements into a structure from the Materials Project or the Crystallography Open Database and relaxing it with the learned potential PET-OMat"}, "values": {"net_doping_per_cm3": [1e+18, 1e+19, 1e+20, 1e+21], "seebeck_coefficient_microvolt_per_K": {"300 K": [496, 303, 149, 62], "600 K": [637, 441, 257, 109], "900 K": [708, 511, 317, 144]}, "seebeck_coefficient_with_scattering_by_density_of_states_microvolt_per_K": {"300 K": [420, 227, 71, 28], "600 K": [532, 336, 156, 51], "900 K": [607, 410, 220, 77]}, "seebeck_coefficient_by_axis_microvolt_per_K": {"a": {"300 K": [485, 292, 141, 64], "600 K": [630, 434, 252, 115], "900 K": [709, 512, 319, 152]}, "b": {"300 K": [503, 310, 150, 56], "600 K": [636, 439, 253, 107], "900 K": [707, 509, 315, 145]}, "c": {"300 K": [515, 322, 165, 66], "600 K": [654, 456, 269, 101], "900 K": [709, 511, 315, 128]}}, "conductivity_over_relaxation_time_1e18_per_ohm_m_s": {"300 K": [0.029, 0.28, 2.5, 21], "600 K": [0.024, 0.24, 2.3, 20], "900 K": [0.021, 0.21, 2.0, 18]}, "conductivity_over_relaxation_time_by_axis_1e18_per_ohm_m_s": {"a": {"300 K": [0.047, 0.45, 3.8, 30], "600 K": [0.036, 0.35, 3.4, 28], "900 K": [0.031, 0.31, 3.0, 27]}, "b": {"300 K": [0.022, 0.21, 2.0, 16], "600 K": [0.018, 0.18, 1.8, 15], "900 K": [0.016, 0.16, 1.6, 13]}, "c": {"300 K": [0.018, 0.18, 1.7, 19], "600 K": [0.017, 0.17, 1.7, 16], "900 K": [0.016, 0.16, 1.6, 14]}}, "undoped_seebeck_coefficient_microvolt_per_K": {"900 K": -579}, "undoped_seebeck_coefficient_with_scattering_by_density_of_states_microvolt_per_K": {"900 K": -1013}, "undoped_seebeck_coefficient_by_axis_microvolt_per_K": {"a": {"900 K": -720}, "b": {"900 K": -209}, "c": {"900 K": -445}}, "undoped_conductivity_over_relaxation_time_1e18_per_ohm_m_s": {"900 K": 2.9e-05}, "undoped_conductivity_over_relaxation_time_by_axis_1e18_per_ohm_m_s": {"a": {"900 K": 5.4e-05}, "b": {"900 K": 1.4e-05}, "c": {"900 K": 1.8e-05}}, "undoped_carriers_of_each_sign_per_cm3": {"900 K": 350000000000000.0}, "fermi_level_below_the_valence_band_top_eV": {"300 K": [-0.08, -0.02, 0.06, 0.22], "600 K": [-0.24, -0.12, 0.01, 0.2], "900 K": [-0.42, -0.24, -0.06, 0.17]}, "conductivity_mass_in_electron_masses": {"300 K": [0.99, 1.0, 1.1, 1.3], "600 K": [1.2, 1.2, 1.2, 1.4], "900 K": [1.4, 1.4, 1.4, 1.6]}, "seebeck_mass_in_electron_masses": {"300 K": [1.0, 1.0, 1.3, 2.1], "600 K": [1.5, 1.5, 1.7, 2.0], "900 K": [1.8, 1.8, 1.8, 1.9]}, "highest_power_factor_over_relaxation_time_1e10_W_per_m_K2_s": {"300 K": 9.5, "600 K": 25, "900 K": 37}, "doping_at_that_power_factor_per_cm3": {"300 K": 6e+20, "600 K": 7e+20, "900 K": 8e+20}, "seebeck_coefficient_at_that_power_factor_microvolt_per_K": {"300 K": 85, "600 K": 132, "900 K": 157}, "with_a_coefficient_of_at_least_100_microvolt_per_K": {"highest_power_factor_over_relaxation_time_1e10_W_per_m_K2_s": {"300 K": 8.8}, "doping_at_that_power_factor_per_cm3": {"300 K": 4e+20}, "seebeck_coefficient_at_that_power_factor_microvolt_per_K": {"300 K": 100}}, "gap_of_these_bands_eV": 1.96}, "ground_state": {"method": "r²SCAN+rVV10", "program": "dft", "energy_above_hull_meV_per_atom": 0, "magnetic_order": "none"}, "notes_on_the_results": {"notes": ["The bands are r²SCAN's, corrected by a fit to HSE06's own levels at 42 k-points. Near the edges the fit misses a point that is left out of it by about 5 meV, on average.", "The bands have a gap of 1.96 eV, against a gap of 1.63 eV in r²SCAN with spin–orbit coupling.", "Within 0.3 eV of their top, the valence bands have maxima at Γ (one valley), at Γ (one valley, 0.10 eV lower) and at Γ (one valley, in one spin–orbit branch, 0.14 eV lower). Where the coupling parts the spins, a valley that is named for a point may lie beside it.", "The sums count the calculated bands' states within 1.2 eV of the band edges, with BoltzTraP2's limit on the Fermi function's argument (fd._FD_XMAX) set to 60. For the second set, our script finds the mean squared velocity at each energy in bins of 0.005 meV, on up to eight randomly shifted k-meshes.", "BoltzTraP2 interpolated the bands from 334 k-points that symmetry leaves distinct, and misses further points near the edges by about 1 meV. The crystal's lattice planes lie up to 8.2 Å apart, so each k-point near a band edge was put on a line of 16 across the zone, at right angles to those planes. As a check, the sums were repeated with lines of half as many, and with a Fourier series that is smoother from one line to the next, each time with other random shifts. That changes the given tables of Seebeck coefficients and conductivities by 1% or less, with a coefficient's size taken as at least 86 μV/K and at most 500.", "The undoped values hang on the gap, and the coefficient above all on the assumption that electrons and holes have the same relaxation time. At 900 K they hold only for a perfect crystal, since a real one's defects can outnumber so few carriers. At 300 and 600 K so few carriers cross the gap that they aren't given.", "The highest power factor is sought among the dopings of 10¹⁷ to 10²¹ per cm³ that give the coefficient the carriers' own sign, and leave the Fermi level within 0.5 eV of the gap. At 300 K its coefficient is under 100 μV/K in size, so the carriers' own conduction of heat would leave a poor thermoelectric."]}, "run_times": {"this_property": ["r²SCAN single point, 2 runs (10 atoms): 11 s (40 k-points) and 21 s (160 k-points) on 4 vCPUs (AMD EPYC).", "r²SCAN single point with band energies, 2 runs (10 atoms, 40 k-points): 14 s (bands at 8 k-points) and 22 s (bands at 66 k-points) on 4 vCPUs (AMD EPYC).", "r²SCAN+SOC single point with band energies, 5 runs (10 atoms, 40 k-points): from 9 s (bands at 12 k-points) to 24 s (bands at 90 k-points) on 16 vCPUs (AMD EPYC), summing to 77 s.", "Gaussian-process model of a hybrid's correction to the bands, 3 runs: 2 s each on 4 vCPUs (AMD EPYC), summing to 6 s.", "HSE06+SOC single point with band energies, 2 runs (10 atoms, 36 k-points, light settings): 1.8 min (bands at 12 k-points) and 2.3 min (bands at 18 k-points) on 16 vCPUs (AMD EPYC).", "r²SCAN+SOC single point with band energies, 2 runs (10 atoms, 40 k-points, bands at 102 k-points): 98 s to 2.8 min each on 16 vCPUs (Intel Xeon).", "BoltzTraP2, band interpolation and Boltzmann transport, 3 runs (10 atoms, 24 bands): from 39 s (224 irreducible k-points) to 41 s (334 irreducible k-points) on 4 vCPUs (AMD EPYC), summing to 2.0 min.", "BoltzTraP2, band interpolation and search for valleys (10 atoms, 24 bands, 136 irreducible k-points): 3 s on 4 vCPUs (AMD EPYC).", "Together these used 2.8 vCPU-hours."]}}